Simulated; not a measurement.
{"formula": "TeSe2O6", "space_group": "P2_1/c", "property": "electric field gradients and quadrupole couplings", "method": {"name": "r²SCAN", "program": "dft", "known_error": "In our tests on 74 crystals, 83 quadrupole couplings of various elements lay typically 10% from the measured ones, and within 25% four times in five, though small ones can be far off."}, "notes": ["The gradients are for atoms at rest. Vzz is the tensor's principal value of largest size. A coupling is the size of eQVzz/h, for the isotope's tabulated quadrupole moment Q (Stone, IAEA, INDC(NDS)-0833, 2021). A site's number counts its element's sites in the structure's order.", "Spin–orbit coupling is left out, which can move the gradients at and beside Te. In our tests it moved some heavy elements' by next to nothing, and Bi's in Bi₂Se₃ by over half.", "The remaining notes are on the crystal's structure and ground state.", "The gap in r²SCAN is typically 20 to 30% too narrow, by our tests.", "With spin–orbit coupling a gap in r²SCAN is usually too narrow, so it needn't be nearer the real one than the gap without."], "values": {"sites": {"Te": {"Vzz_1e21_V_per_m2": 7.33, "asymmetry": 0.61}, "Se": {"Vzz_1e21_V_per_m2": -35.2, "asymmetry": 0.03}, "O1": {"Vzz_1e21_V_per_m2": 14.7, "asymmetry": 0.31, "Vzz_axis": "towards a neighbouring Se", "isotope": "17O", "quadrupole_coupling_size_MHz": 9.13, "highest_NQR_line_MHz": 2.69}, "O2": {"Vzz_1e21_V_per_m2": 15.4, "asymmetry": 0.33, "Vzz_axis": "towards a neighbouring Se", "isotope": "17O", "quadrupole_coupling_size_MHz": 9.52, "highest_NQR_line_MHz": 2.8}, "O3": {"Vzz_1e21_V_per_m2": 14.5, "asymmetry": 0.41, "Vzz_axis": "towards a neighbouring Se", "isotope": "17O", "quadrupole_coupling_size_MHz": 8.98, "highest_NQR_line_MHz": 2.61}}}, "structure": {"cell": {"a": 4.93, "b": 8.901, "c": 7.157, "beta": 109.36}, "sites": [["Te", "2a", 0, 0, 0], ["Se", "4e", 0.3584, 0.1459, 0.6765], ["O", "4e", 0.0958, 0.0486, 0.7306], ["O", "4e", 0.2504, 0.1723, 0.1893], ["O", "4e", 0.37, 0.6478, 0.5986]], "relaxed_in": "r²SCAN", "starting_structure": "a calculated one from the Open Quantum Materials Database"}, "ground_state": {"method": "r²SCAN", "program": "dft", "energy_above_hull_meV_per_atom": 72, "magnetic_order": "none"}, "notes_on_the_results": {"notes": ["By Löwdin's projections, O1's p orbital along the axis of Vzz holds 1.38 electrons, and the two across it 1.79 each on average; O2's p orbital along the axis of Vzz holds 1.38 electrons, and the two across it 1.80 each on average; O3's p orbital along the axis of Vzz holds 1.38 electrons, and the two across it 1.79 each on average. These counts move charge from anions to cations, so they compare only between sites with like neighbours, and to about 0.03 electron. In our tests such counts followed large changes of a gradient, but not always those of about 10%."]}, "run_times": {"this_property": ["r²SCAN single point with electric field gradients (18 atoms, 150 k-points): 9 s on 16 vCPUs (AMD EPYC).", "r²SCAN single point (18 atoms, 150 k-points): 15 s on 16 vCPUs (AMD EPYC).", "Together these used 6.4 vCPU-minutes."]}}